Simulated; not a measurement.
{"formula": "C11H16Cl3N5Pd", "space_group": "P-1", "property": "point defect", "of": {"defect": "Se on Cl's site", "site": ["Cl", "2i", 0.0538, 0.889, 0.7851]}, "method": {"name": "r²SCAN+rVV10 supercell at one k-point, searched from several starting structures in PBEsol, corrected for its size, and set against HSE06's band edges", "program": "VASP 6.6.1, with our DFT code for the band edges and the permittivity, and pydefect 0.10.1 for the correction", "known_error": "Twenty-four acceptors' levels were 0.26 eV from measured ones on average, and mostly too deep; formation energies were 0.5 eV off for Schottky and Frenkel pairs, nearly all in halides, and a like calculation of neutral oxygen vacancies was 0.8 eV off."}, "notes": ["The remaining notes are on the crystal's structure and ground state.", "In a crystal of molecules, the gap in r²SCAN+rVV10 was typically 35 to 45% narrower than by G₀W₀ in our tests."], "caution": "Some of these results are doubtful; see the notes after them.", "values": {"host_band_gap_eV": 3.86, "stable_charges": [1, 0, -1], "transition_levels": [{"charges": "+1/0", "above_valence_band_eV": 0.38, "below_conduction_band_eV": 3.48}, {"charges": "0/-1", "above_valence_band_eV": 2.21, "below_conduction_band_eV": 1.66}], "formation_energy_with_fermi_level_at_valence_band_top_eV": {"+1": 0.28, "0": 0.66, "-1": 2.87}, "formation_energy_with_fermi_level_in_mid_gap_eV": 0.66, "growth_for_these_energies": {"chemical_potentials_from_elements_at_0_K_eV": {"Se": -0.89, "Cl": -2.33}, "in_equilibrium_with": ["the phases into which the crystal would decompose, in its place", "elemental C", "elemental Pd", "solid C₃H₆N₆", "solid NH₄Cl from the Materials Project", "solid Pd(NH₃)₄Cl₂·4NH₃", "solid Pd₄Se from the Materials Project"]}, "unpaired_electrons": {"+1": 2, "0": 1, "-1": 0}, "capture_of_a_carrier": {"charge_before": -1, "captures": "hole", "zero_phonon_line_eV": 2.21, "relaxation_energy_eV": 0.23, "mean_phonon_energy_meV": 102, "huang_rhys_factor": null, "classical_barrier_to_nonradiative_capture_eV": 4.24, "emission_peak_if_radiative_eV": 1.98, "emission_width_at_300_K_eV": 0.37}}, "structure": {"cell": {"a": 8.2, "b": 8.446, "c": 11.504, "alpha": 79.25, "beta": 67.91, "gamma": 82.27}, "sites": [["Pd", "2i", 0.1022, 0.3167, 0.4334], ["C", "2i", 0.0083, 0.2031, 0.9653], ["C", "2i", 0.0507, 0.2225, 0.0675], ["C", "2i", 0.0933, 0.2885, 0.8464], ["C", "2i", 0.1764, 0.3273, 0.0528], ["C", "2i", 0.2137, 0.5765, 0.6358], ["C", "2i", 0.2132, 0.4005, 0.8312], ["C", "2i", 0.2547, 0.4183, 0.9352], ["C", "2i", 0.2668, 0.7812, 0.444], ["C", "2i", 0.3538, 0.8976, 0.1489], ["C", "2i", 0.378, 0.9776, 0.2492], ["C", "2i", 0.461, 0.9243, 0.8058], ["N", "2i", 0.0506, 0.5617, 0.6541], ["N", "2i", 0.1038, 0.803, 0.4496], ["N", "2i", 0.2973, 0.4944, 0.7135], ["N", "2i", 0.3174, 0.6767, 0.5346], ["N", "2i", 0.4004, 0.8562, 0.3515], ["H", "2i", -0.0138, 0.4863, 0.733], ["H", "2i", 0.088, 0.8803, 0.0228], ["H", "2i", 0.0835, 0.8863, 0.3799], ["H", "2i", 0.0711, 0.2626, 0.765], ["H", "2i", 0.2119, 0.3395, 0.1323], ["H", "2i", 0.2454, 0.8181, 0.1894], ["H", "2i", 0.2618, 0.0589, 0.2904], ["H", "2i", 0.3496, 0.5035, 0.9235], ["H", "2i", 0.3284, 0.9898, 0.0765], ["H", "2i", 0.3421, 1.0026, 0.8446], ["H", "2i", 0.4186, 0.5292, 0.7009], ["H", "2i", 0.4427, 0.6861, 0.5293], ["H", "2i", 0.4471, 0.8668, 0.733], ["H", "2i", 0.4737, 0.8241, 0.1039], ["H", "2i", 0.4732, 0.8301, 0.8817], ["H", "2i", 0.4835, 0.151, 0.6345], ["Cl", "2i", 0.0538, 0.889, 0.7851], ["Cl", "2i", 0.2847, 0.1676, 0.5342], ["Cl", "2i", 0.3294, 0.4635, 0.284]], "relaxed_in": "r²SCAN+rVV10", "starting_structure": "a measured one from the Crystallography Open Database"}, "ground_state": {"method": "r²SCAN+rVV10", "program": "our DFT code", "energy_above_hull_meV_per_atom": 199, "magnetic_order": "none"}, "notes_on_the_results": {"notes": ["Charges from +1 to −1 were calculated, in a supercell of 144 atoms whose images lie 11.0 Å apart. There, at one mean-value k-point, away from Γ, VASP relaxed twelve defect structures with PBEsol, and then, with r²SCAN+rVV10, the best at each charge that the defect held. A relaxation stops, often at its first step in the second functional, once it is predicted to gain under 4 meV more in the first or 8 meV in the second, and that gain is counted. One that runs out of steps may have up to 50 meV left. The size correction (after Kumagai and Oba) uses a static permittivity of 3.1 to 4.5 by axis. Of three sites it is on the one that is lowest at a charge of −1, by 0.42 and 0.53 eV in PBEsol. Its other charges were started only there, and on another site its levels may differ.", "Aligned by the mean electrostatic potential, HSE06's valence-band top lies 0.69 eV below r²SCAN+rVV10's, and its conduction-band bottom 0.66 eV above r²SCAN+rVV10's, whose gap is 2.51 eV with the supercell's settings. Unless it is said below, a deep level stays put while those edges move, so its depth changes by that edge's shift.", "At a charge of −1, it has 1 C at 1.89 Å, where Cl had 1 C at 1.74 Å. At a charge of 0, with one unpaired electron and 54% of the atoms' spin on one Se, it has 1 C at 1.88 Å, where Cl had 1 C at 1.74 Å. At a charge of +1, with two unpaired electrons and 39% of the atoms' spin on one Se, it has 1 C at 1.85 Å, where Cl had 1 C at 1.74 Å.", "By these energies the crystal can't form from Cl₂, H₂ and N₂ at 1000 K and 1 bar (−1.20 eV for Cl, −0.71 eV for H and −1.03 eV for N), so, of the growths that its competing phases allow, the one that needs the least of those gases is taken, whether or not it is the best. These energies put the crystal 199 meV per atom above its competing phases of other formulas, so it is taken as level with them, which narrows the chemical potentials' range or fixes them.", "At a charge of −1 the defect can capture a hole from the valence-band top, which frees 2.21 eV. The atoms then move, by 2.2 amu^½ Å in mass-weighted distance, and give 0.23 eV to phonons, so the emission peaks at 1.98 eV. Of that relaxation, 0.10 eV is the correction for the cell's size, mostly for the ions' polarisation beyond it. The motion and its forces are only those within the cell. By the forces that set off that motion, the phonons' mean energy is 102 meV, and so the Huang–Rhys factor is 2.3. That makes the band 0.36 eV wide at half its height in the cold, and 0.37 eV at 300 K. The two states' parabolas cross 4.2 eV up, which is the classical barrier to capture without light. Any error in HSE06's gap passes into these energies. Stiff modes rule the phonons' mean energy, and far softer ones the atoms' motion, so that Huang–Rhys factor can't be trusted. The hole is taken from its band's edge, though by this method it first traps itself in this crystal, by 0.18 eV, which would lower the zero-phonon line by as much. In our tests in GaN, this method's emission peaks were 0.15 to 0.9 eV too low.", "With the Fermi level less than 0.99 eV below the conduction-band bottom its energy is below zero, so it would form until it had pushed the Fermi level back. No growth is in equilibrium with so unstable a crystal. Its own atoms' chemical potentials are on average 0.20 eV higher than those that are used, and one element's may be many times that, which would shift the formation energies, but not the levels.", "The level (+1/0) lies inside r²SCAN's own valence band, and would leave the gap if it moved with that edge to HSE06's. Each charge's spin was chosen at a k-point that splits degenerate levels, and in PBEsol unless another came close there, so a higher one may be the true one. Only the nearest neighbours are listed, so longer bonds may be left out. In such a compound of Pd, HSE06's gap may be too wide as well as too narrow, and the levels' depths err with it. The edges' error also passes into the formation energies of charged states, and of those with a shallow or localised carrier.", "The remaining notes are on the crystal's structure and ground state.", "Its volume ends 7% smaller than in the measured structure from which it began. The calculation leaves out thermal and zero-point expansion."]}, "run_times": {"this_property": ["Our DFT code, r²SCAN single point, 2 runs (72 atoms): 17 s (18 k-points) and 48 s (72 k-points) on 16 vCPUs (Intel Xeon).", "Our DFT code, r²SCAN single point with band energies, 4 runs (72 atoms): from 16 s (36 k-points, bands at 4 k-points) to 73 s (18 k-points, bands at 60 k-points) on 16 vCPUs, summing to 3.2 min.", "Our DFT code, HSE06 single point with band energies (72 atoms, 12 k-points, bands at 3 k-points): 5.2 min on 32 vCPUs (Intel Xeon).", "Our DFT code, r²SCAN DFPT Γ-point phonons, permittivity and Born charges with their ground state (72 atoms, 24 k-points, further k-points of its own for the field's response): 7.3 min on 16 vCPUs (Intel Xeon).", "pydefect, finite-size charge corrections, 13 runs: 2 to 3 s each on 4 vCPUs, summing to 28 s.", "Its runs, timed or not, include those on the perfect crystal, and any on an element, but not those behind its hull of competing phases."]}}